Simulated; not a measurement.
{"formula": "Ta2Mo2C3", "space_group": "C2/m", "property": "electric field gradients and quadrupole couplings", "method": {"name": "r²SCAN", "program": "dft", "known_error": "In our tests on 74 crystals, 83 quadrupole couplings of various elements lay typically 10% from the measured ones, and within 25% four times in five, though small ones can be far off."}, "notes": ["The gradients are for atoms at rest. Vzz is the tensor's principal value of largest size. A coupling is the size of eQVzz/h, for the isotope's tabulated quadrupole moment Q (Stone, IAEA, INDC(NDS)-0833, 2021). A site's number counts its element's sites in the structure's order.", "Spin–orbit coupling is left out, which can move the gradients at and beside Ta. In our tests it moved some heavy elements' by next to nothing, and Bi's in Bi₂Se₃ by over half."], "caution": "Some of these results are doubtful; see the notes after them.", "structure": {"cell": {"a": 10.274, "b": 3.096, "c": 5.358, "beta": 101.74}, "sites": [["Ta", "4i", 0.3776, 0, 0.129], ["Mo", "4i", 0.1375, 0, 0.3683], ["C", "2a", 0, 0, 0], ["C", "4i", 0.2513, 0, 0.7565]], "relaxed_in": "r²SCAN", "starting_structure": "a calculated one from the Alexandria database"}, "values": {"sites": {"Ta": {"Vzz_1e21_V_per_m2": 16.6, "asymmetry": 0.11, "isotope": "181Ta", "quadrupole_coupling_size_MHz": 1269, "highest_NQR_line_MHz": 272}, "Mo": {"Vzz_1e21_V_per_m2": -3.23, "asymmetry": 0.45, "Vzz_axis": "towards a neighbouring C", "isotope": "95Mo", "quadrupole_coupling_size_MHz": 1.72, "highest_NQR_line_MHz": 0.497}, "C1": {"Vzz_1e21_V_per_m2": 0.76, "asymmetry": 0.52}, "C2": {"Vzz_1e21_V_per_m2": -0.31, "asymmetry": 0.03}}}, "ground_state": {"method": "r²SCAN", "program": "dft", "energy_above_hull_meV_per_atom": 42, "magnetic_order": "none"}, "notes_on_the_results": {"notes": ["By Löwdin's projections, Mo's d orbitals hold 5.12 electrons, and dxy + dx²−y² − (dxz + dyz)/2 − dz² is +0.14, with z along the axis of Vzz. These counts move charge from anions to cations, so they compare only between sites with like neighbours, and to about 0.03 electron. A positive imbalance makes Vzz more positive, but uneven p orbitals, which aren't counted, often outweigh it.", "At Ta, C1 and C2, a coarser mesh of k-points may change the gradient by up to a quarter, or by 0.04 × 10²¹ V/m² where it is small."]}, "run_times": {"this_property": ["r²SCAN single point with electric field gradients, 2 runs (7 atoms): 10 s (2,304 k-points) and 19 s (5,120 k-points) on 16 vCPUs (AMD EPYC).", "r²SCAN single point (7 atoms, 1,024 k-points): 21 s on 4 vCPUs (AMD EPYC).", "Together these used 9.1 vCPU-minutes."]}}